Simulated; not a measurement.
{"formula": "VMo4", "space_group": "R-3m", "property": "relaxed structure and formation energy", "method": {"name": "r²SCAN", "program": "dft", "known_error": "On alloys and other crystals with few anions or none in our tests, it missed measured formation enthalpies by 0.05 eV per atom and volumes by 1.5% on average. Its competing phases and elements may have used any of our builds. Put on one zero, their energies agreed within 0.13 meV per atom in nine of ten, but about one magnetic run in fifty ended in another state."}, "notes": ["A learned potential took the relaxation's first steps, and DFT finished it. No distortion of lower symmetry was looked for, except any that an order of spins or orbitals brings, so the crystal may be unstable against one.", "The hull is built from a list of measured and predicted phases of these elements, in the same method. Most of those were relaxed by a learned potential and then loosely by DFT, which in a few left the potential's cell as it was.", "In our tests the cohesive energies of 22 transition metals missed by 0.4 eV per atom on average, and a compound carries its elements' errors in proportion.", "The states at the Fermi level are averaged over about 0.1 eV.", "A label such as Mo1 counts that element's sites, in the structure's order.", "The formation energy is relative to bcc V and bcc Mo."], "structure": {"cell": {"a": 4.405, "c": 13.505}, "sites": [["V", "3a", 0, 0, 0], ["Mo", "6c", 0, 0, 0.2008], ["Mo", "6c", 0, 0, 0.3994]], "relaxed_in": "r²SCAN", "before_relaxation": {"source": "a guess, made by putting other elements into another crystal's structure, and relaxing or resizing it with learned potentials", "space_group": "R-3m", "cell": {"a": 4.406, "c": 13.541}, "sites": [["V", "3a", 0, 0, 0], ["Mo", "6c", 0, 0, 0.2007], ["Mo", "6c", 0, 0, 0.3991]]}}, "values": {"formation_energy_eV_per_atom": -0.089, "energy_above_hull_meV_per_atom": 1, "cohesive_energy_eV_per_atom": 5.53, "band_gap_eV": 0.0, "states_at_fermi_level_per_eV_per_atom": 0.49, "unenhanced_sommerfeld_coefficient_mJ_per_K2_per_mol_of_atoms": 1.15, "density_g_per_cm3": 9.54, "volume_Å3_per_atom": 15.13, "magnetic_order": "none", "dimensions_of_bonding": 3, "is_polar": false, "nearest_neighbours_Å": {"Mo–Mo": 2.68, "V–Mo": 2.7}, "neighbours": {"V": "14 Mo (6 at 2.70, 2 at 2.71 and 6 at 3.11 Å)", "Mo1": "10 Mo (7 at 2.68 to 2.71 and 3 at 3.13 Å) and 4 V (1 at 2.71 and 3 at 3.11 Å)", "Mo2": "11 Mo (5 at 2.68 to 2.72 and 6 at 3.11 to 3.13 Å) and 3 V at 2.70 Å"}, "lowest_mixture_of_other_formulas": [{"formula": "V2Mo7", "space_group": "P-3m1", "share_of_atoms": 0.6, "formation_energy_eV_per_atom": -0.098, "structure_is_by_analogy": true}, {"formula": "VMo5", "space_group": "Cmmm", "share_of_atoms": 0.4, "formation_energy_eV_per_atom": -0.078, "structure_is_from": "Alexandria"}], "energy_above_that_mixture_meV_per_atom": 1}, "notes_on_the_results": {"notes": ["Another structure of this formula, one from Alexandria in space group C2/m, lies 11 meV per atom above the crystal.", "The relaxed crystal is itself among the listed phases, one built by analogy with a form of TiMo₄.", "No lower state came from starting with parallel or opposed spins."]}, "run_times": {"relaxation_and_ground_state": ["The learned potential PET-OMat, first guess at the structure, which DFT may not use (5 atoms): 14 s on 4 vCPUs (AMD EPYC).", "r²SCAN single point, 8 runs: from 5 s (5 atoms, 448 k-points, light settings) to 19 s (10 atoms, 256 k-points, spin-polarised, light settings) on 4 vCPUs (AMD EPYC), summing to 70 s.", "r²SCAN single point, 2 runs (10 atoms, spin-polarised, light settings): 8 s (256 k-points) and 9 s (224 k-points) on 16 vCPUs (AMD EPYC).", "r²SCAN relaxation (5 atoms, 675 k-points, 6 steps): 13 s on 4 vCPUs (AMD EPYC).", "r²SCAN relaxation (5 atoms, 11×11×11 k-mesh, 6 steps): 9 s on 16 vCPUs (AMD EPYC).", "r²SCAN single point with band energies (5 atoms, 675 k-points, bands at 292 k-points): 14 s on 4 vCPUs (AMD EPYC).", "Together these used 14 vCPU-minutes."]}}